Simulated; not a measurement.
{"formula": "Ca2Si", "space_group": "Fm-3m", "property": "relaxed structure and formation energy", "method": {"name": "r²SCAN", "program": "dft", "known_error": "On alloys and other crystals with few anions or none in our tests, it missed measured formation enthalpies by 0.05 eV per atom and volumes by 1.5% on average. Its competing phases and elements may have used one too. Put on one zero, their energies agreed within 0.13 meV per atom in nine of ten, but about one magnetic run in fifty ended in another state."}, "notes": ["A learned potential took the relaxation's first steps, and DFT finished it. No distortion of lower symmetry was looked for, except any that an order of spins or orbitals brings, so the crystal may be unstable against one.", "The hull is built from a list of measured and predicted phases of these elements, in the same method. Most of those were relaxed by a learned potential and then loosely by DFT, which in a few left the potential's cell as it was.", "The formation energy is relative to fcc Ca and diamond Si.", "The relaxed crystal is itself among the listed phases, one from the Materials Project."], "caution": "Some of these results are doubtful; see the notes after them.", "structure": {"cell": {"a": 7.16}, "sites": [["Ca", "8c", 0.25, 0.25, 0.25], ["Si", "4a", 0, 0, 0]], "relaxed_in": "r²SCAN", "before_relaxation": {"source": "a calculated one from the Materials Project", "space_group": "Fm-3m", "cell": {"a": 7.17}, "sites": [["Ca", "8c", 0.25, 0.25, 0.25], ["Si", "4a", 0, 0, 0]]}}, "values": {"formation_energy_eV_per_atom": -0.545, "energy_above_hull_meV_per_atom": 0, "cohesive_energy_eV_per_atom": 3.49, "band_gap_eV": 0.78, "gap_is_direct": true, "least_direct_gap_eV": 0.78, "density_g_per_cm3": 1.96, "volume_Å3_per_atom": 30.59, "magnetic_order": "none", "dimensions_of_bonding": 3, "is_polar": false, "nearest_neighbours_Å": {"Ca–Si": 3.1}, "neighbours": {"Ca": "4 Si at 3.10 Å and 6 Ca at 3.58 Å", "Si": "8 Ca at 3.10 Å [cube]"}, "lowest_mixture_of_other_formulas": [{"formula": "Ca5Si3", "space_group": "I4/mcm", "share_of_atoms": 0.889, "formation_energy_eV_per_atom": -0.564, "structure_is_from": "the Materials Project"}, {"formula": "Ca", "share_of_atoms": 0.111}], "energy_above_that_mixture_meV_per_atom": -43}, "measured": ["Measured on Ca2Si (Pnma): band gap 0.9 eV (298 K, from conductivity slope or optical absorption edge, not stated which).", "Measured on Ca2Si (Pnma): band gap 0.9 eV (298 K).", "Measured on Ca2Si (PbCl2 type, Pnma): density 2.17 g/cm³.", "Measured on Ca2Si (Pnma): density 2.12 g/cm³ (X-ray density).", "Measured on Ca2Si (Pnma): formation enthalpy -168 kJ/mol (powder, 298 K, Knudsen effusion mass spectrometry and microbalance)."], "notes_on_the_results": {"notes": ["Another structure of this formula, one from the Materials Project in space group Pnma, lies 1 meV per atom above the crystal, which counts as a tie, and its volume is about 10% smaller.", "No moments survive from a start with parallel spins.", "The band gap is direct, at X. The valence bands are as high at a point near k = (0.73, 0.73, 0), to within 0.01 eV. Here k is in the reciprocal axes of the conventional cell.", "At its size, the gap in r²SCAN is typically 20 to 40% too narrow, by our tests, and can be under half the real one."]}, "run_times": {"relaxation_and_ground_state": ["The learned potential PET-MAD, first guess at the structure, which DFT may not use (3 atoms): 11 s on 4 vCPUs (AMD EPYC).", "r²SCAN single point, 2 runs (3 atoms): 5 s (5×5×5 k-mesh, spin-polarised) and 5 s (432 k-points) on 4 vCPUs (AMD EPYC).", "r²SCAN relaxation (3 atoms, 6×6×6 k-mesh, 4 steps): 7 s on 4 vCPUs (AMD EPYC).", "r²SCAN single point with band energies, 3 runs (3 atoms, 6×6×6 k-mesh): from 5 s (bands at 25 k-points) to 6 s (bands at 6 k-points) on 4 vCPUs (AMD EPYC), summing to 17 s.", "Together these used 3.0 vCPU-minutes."]}}